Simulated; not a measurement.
{"formula": "Rb2VCl4F2", "space_group": "C2/m", "property": "Bader charges", "method": {"name": "r²SCAN+U+rVV10 (U = 1 eV on V), with Bader's analysis of the density", "program": "our DFT code", "known_error": "In our tests on over 100 crystals, our DFT code's and VASP's mean charges of an element differed by 0.01 e in the median, and by about 0.3 e at most, in perchlorates, where our DFT code's match a calculation with all the electrons."}, "notes": ["A Bader charge is not an oxidation state: in a salt it's usually smaller, and in an alloy it also counts how the atoms share the space.", "Our own script averages the atoms' charges, and gives any maximum of the density on a bond between two like atoms of a non-metal or metalloid to those atoms.", "The remaining notes are on the crystal's structure and ground state.", "In our tests on five chlorides and bromides, the gap in r²SCAN with a U was up to 1.5 eV too narrow. We have tested no fluoride, whose gap may be several eV too narrow.", "r²SCAN+U+rVV10 can choose the wrong magnetic order, or give one to a crystal that really has none.", "A U can give moments to a compound with one d electron that really has none, as it does the metal SrVO₃, and VO₂, whose ions really pair."], "structure": {"cell": {"a": 8.958, "b": 9.88, "c": 6.651, "beta": 132.01}, "sites": [["Rb", "4g", 0, 0.2201, 0], ["V", "2c", 0, 0, 0.5], ["Cl", "4h", 0, 0.2383, 0.5], ["Cl", "4i", 0.2752, 0, 0.9692], ["F", "4i", 0.1622, 0, 0.4331]], "relaxed_in": "r²SCAN+U+rVV10 (U = 1 eV on V)", "starting_structure": "a calculated one, made by putting other elements into a structure from the Materials Project or the Crystallography Open Database and relaxing it with the learned potential PET-OMat"}, "values": {"mean_charges_e": {"Rb": 0.88, "V": 2.14, "Cl": -0.65, "F": -0.65}, "mean_basin_volumes_Å3": {"Rb": 26.2, "V": 7.6, "Cl": 30.8, "F": 16.7}}, "ground_state": {"method": "r²SCAN+U+rVV10", "program": "our DFT code", "energy_above_hull_meV_per_atom": 0, "magnetic_order": "antiferromagnetic"}, "run_times": {"this_property": ["Our DFT code, r²SCAN+U+rVV10 single point with Bader charges (18 atoms, 100 k-points, spin-polarised): 2.1 min on 16 vCPUs (Intel Xeon)."]}}